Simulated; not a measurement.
{"formula": "Tl2U2ZrSe6", "space_group": "C2/m", "property": "Bader charges", "method": {"name": "r²SCAN+rVV10, with Bader's analysis of the density", "program": "our DFT code", "known_error": "In our tests on over 100 crystals, our DFT code's and VASP's mean charges of an element differed by 0.01 e in the median, and by about 0.3 e at most, in perchlorates, where our DFT code's match a calculation with all the electrons."}, "notes": ["A Bader charge is not an oxidation state: in a salt it's usually smaller, and in an alloy it also counts how the atoms share the space.", "Our own script averages the atoms' charges, and gives any maximum of the density on a bond between two like atoms of a non-metal or metalloid to those atoms.", "Electrons between the atoms, as in an electride, count as an atom's unless the density has a maximum there.", "The values leave out spin–orbit coupling.", "The remaining notes are on the crystal's structure and ground state.", "A partly filled 5f shell has several states in r²SCAN, and a calculation can end in one that is up to 0.1 eV per atom above the lowest, with another gap and another ranking of the magnetic orders.", "The ground state's moments on uranium are the spins alone, without the orbital moments that spin–orbit coupling brings. The real moments on uranium, and their order, may be quite different, or they may vanish.", "r²SCAN puts the filled 5f levels of uranium too high and the empty ones too low, which can close a gap, and then makes its magnetic order unreliable.", "r²SCAN+rVV10 can give a metal moments that are too large, or that the real one lacks, and can choose the wrong order."], "caution": "The crystal's structure or ground state is in some doubt; see the notes after the results.", "values": {"mean_charges_e": {"Tl": 0.59, "U": 1.83, "Zr": 1.96, "Se": -1.13}, "mean_basin_volumes_Å3": {"Tl": 31.7, "U": 22.0, "Zr": 14.2, "Se": 34.3}}, "structure": {"cell": {"a": 7.094, "b": 12.202, "c": 8.093, "beta": 107.43}, "sites": [["Tl", "4g", 0, 0.1712, 0], ["U", "4h", 0, 0.3331, 0.5], ["Zr", "2c", 0, 0, 0.5], ["Se", "4i", 0.242, 0, 0.2921], ["Se", "8j", 0.2293, 0.1565, 0.7068]], "relaxed_in": "r²SCAN+rVV10", "starting_structure": "a calculated one from the Alexandria database"}, "ground_state": {"method": "r²SCAN+rVV10", "program": "our DFT code", "energy_above_hull_meV_per_atom": 36, "magnetic_order": "ferromagnetic", "kind_of_order_is_decided_in_this_method": false}, "notes_on_the_results": {"notes": ["The basins leave out 2% of the cell, where the density is under 0.001 electrons per bohr³.", "The remaining notes are on the crystal's structure and ground state.", "The magnetic order is undecided, since an order that lay near or below parallel spins in rougher runs has no final run on this structure.", "The gap depends on the magnetic order: on the k-points of the final runs in r²SCAN+rVV10, an order with opposed spins at +17.0 meV per U has a gap of about 0.3 eV, where the given order has none.", "The ground state's bands, in r²SCAN+rVV10, touch or overlap only slightly, and that functional can close a real gap.", "Spin–orbit coupling takes the ground state's density of states at the Fermi level from 0.07 to 0.09 per eV per atom."]}, "run_times": {"this_property": ["Our DFT code, r²SCAN+rVV10 single point with Bader charges, with its SCF unconverged (22 atoms, 144 k-points, spin-polarised): 14 min on 16 vCPUs (AMD EPYC).", "Our DFT code, r²SCAN+rVV10 single point with Bader charges (22 atoms, 144 k-points, spin-polarised): 29 min on 32 vCPUs (Intel Xeon).", "Together these used 19 vCPU-hours."]}}